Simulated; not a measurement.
{"formula": "Ba3MgTiWO9", "space_group": "P6_3mc", "property": "orbital make-up of the electronic states", "method": {"name": "r²SCAN, with Löwdin's projections of the states", "program": "our DFT code", "known_error": "In our tests on 61 crystals, our DFT code and VASP agreed within 0.05 eV on a centre and 1 point on a share nine times in ten, but another choice of orbitals often changes a share by 10 to 60% of itself, and typically moves a centre by 0.1 eV, or by 0.3 for an early metal's d and 0.7 for a metal's p."}, "notes": ["Our DFT code projects the states on free atoms' orbitals, made orthogonal by Löwdin's method, and our own script averages over energy, so counts and shares are approximate.", "A shell's centre is the mean energy of the middle 80% of its filled states, over all its element's atoms, and its marks are the means around their 10% and 90% points. Its count includes its share of the bonds, so a formally empty shell has one too.", "What a shell has below the lowest energy that is counted, as in the 2s bands of N, O and F, is left out, so its count can be short.", "Energies are from the valence-band top, and states are counted down to −12 eV, or −17 for Ba 5p. A shell may have gaps between its marks, so its centre is a mean and needn't be a level. Weight in a distant band can pull a mark far out, and the centre too.", "The shares of the highest filled and the lowest empty state are means over any states that are degenerate with them. Those within 0.3 eV can differ, since a flatter band nearby can outweigh that state.", "The rest of the states lies in shells that aren't named, such as most elements' outer s, or in no orbital, as between the atoms. Most metals' empty p shells aren't projected on, so their neighbours' counts and shares take in part of that weight.", "The empty d shell of Ba is projected on for the shares, and not for the counts.", "The d shell of Ba is wide enough to take in part of the neighbours' states, so its weight in the filled states can be too high.", "These states are calculated without spin–orbit coupling, which would split Ba 5p and W 5d.", "The remaining notes are on the crystal's structure and ground state.", "In a wide-gap oxide of Ti, V, Nb, Ta, Mo or W, the gap in r²SCAN is typically 0 to 15% below the measured edge of absorption, by our tests."], "values": {"filled_shells": {"Ba 5p": {"electrons_per_atom": 5.9, "centre_eV": -10.55, "lower_mark_eV": -10.8, "upper_mark_eV": -9.5}, "Ti 3d": {"electrons_per_atom": 2.1, "centre_eV": -2.52, "lower_mark_eV": -3.8, "upper_mark_eV": -1.5}, "W 5d": {"electrons_per_atom": 3.1, "centre_eV": -4.29, "lower_mark_eV": -5.1, "upper_mark_eV": -3.4}, "O 2p": {"electrons_per_atom": 5.1, "centre_eV": -2.01, "lower_mark_eV": -4.4, "upper_mark_eV": -0.5}}, "shares_within_0.3_eV_of_the_valence_band_top_percent": {"O 2p": 96, "Ba 5d": 2, "the rest": 2}, "shares_within_0.3_eV_of_the_conduction_band_bottom_percent": {"W 5d": 54, "O 2p": 25, "Ba 5d": 8, "Ti 3d": 8, "the rest": 5}, "shares_of_the_highest_filled_state_percent": {"O 2p": 99, "the rest": 1}, "shares_of_the_lowest_empty_state_percent": {"W 5d": 43, "O 2p": 28, "Ti 3d": 14, "Ba 5d": 8, "the rest": 7}}, "structure": {"cell": {"a": 5.801, "c": 14.18}, "sites": [["Ba", "2a", 0, 0, 0], ["Ba", "2b", "1/3", "2/3", 0.146], ["Ba", "2b", "1/3", "2/3", 0.8379], ["Mg", "2a", 0, 0, 0.243], ["Ti", "2b", "1/3", "2/3", 0.6019], ["W", "2b", "1/3", "2/3", 0.4003], ["O", "6c", 0.1711, 0.8289, 0.6611], ["O", "6c", 0.1737, 0.8263, 0.331], ["O", "6c", 0.4825, 0.5175, 0.4907]], "relaxed_in": "r²SCAN", "starting_structure": "a calculated one from the Materials Project"}, "ground_state": {"method": "r²SCAN", "program": "our DFT code", "energy_above_hull_meV_per_atom": 10, "magnetic_order": "none"}, "notes_on_the_results": {"notes": ["The highest energy at which Ba 5p holds most of the states is −10.16 eV, and the next band begins 5.05 eV above that."]}, "run_times": {"this_property": ["Our DFT code, r²SCAN single point with density of states, 2 runs (30 atoms, 75 k-points, 484-point k-mesh for the density of states): 61 to 77 s each on 16 vCPUs (AMD EPYC).", "Of these, the runs added for the analysis of the shells (methods run: r²SCAN) used 21 vCPU-minutes.", "Of these, the runs added for the analysis of the band edges (methods run: r²SCAN) used 16 vCPU-minutes.", "A calculation may also rest on runs that weren't added for it."]}}